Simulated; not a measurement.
{"formula": "YAl2Ge2", "space_group": "P-3m1", "property": "surface energy and work function", "of": {"face": "(1 0 -1 0)", "termination": "half a plane of Y, with AlGe at 1.22 Å beneath it as cut"}, "method": {"name": "r²SCAN on a slab", "program": "dft", "known_error": "In our r²SCAN tests, work functions were 0.2 eV too low on average and up to 0.7 (37 faces of 16 crystals), and five elements' mean surface energies within 21% of measurement; compounds' are untested."}, "notes": ["The surface stress is rough: in our test on one face of a metal, it went from 0.8 to 1.9 N/m with the mesh and the thickness.", "The cut leaves half of one plane on each side, and a face that ends in a whole plane can have very different values.", "The cut breaks 10.6 Y–Al (3.41 Å), 10.6 Y–Ge (3.00 Å) and 7.1 Al–Ge (2.53 Å) bonds per nm², besides 3.5 Al–Al (3.10 Å) contacts, for the two new faces together.", "The slab is bare and stoichiometric. A learned potential (PET-OMat) chose its cut and starting positions, from which r²SCAN relaxed it. A reconstruction may have been missed, and no other thickness was tried."], "values": {"surface_energy_J_per_m2": 1.09, "work_function_eV": 3.36, "tensile_surface_stress_averaged_over_directions_N_per_m": 1.0, "outer_atoms_move_out_from_slab_middle_A": {"Y": -0.34}}, "structure": {"cell": {"a": 4.238, "c": 6.656}, "sites": [["Y", "1a", 0, 0, 0], ["Al", "2d", "1/3", "2/3", 0.3566], ["Ge", "2d", "1/3", "2/3", 0.7398]], "relaxed_in": "r²SCAN", "starting_structure": "a measured one from the Crystallography Open Database", "slab": {"atoms": 40, "thickness_A": 14.7, "surface_cell": {"a": 7.89, "b": 7.89, "gamma": 65.0}}}, "ground_state": {"method": "r²SCAN", "program": "dft", "energy_above_hull_meV_per_atom": 0, "magnetic_order": "none"}, "notes_on_the_results": {"notes": ["Another cut of this face gives 0.98 J/m², as the mean of its two sides."]}, "run_times": {"this_property": ["The learned potential PET-OMat, first guess at the structure, which DFT may not use (5 atoms): 12 s on 4 vCPUs (AMD EPYC).", "The learned potential PET-OMat, screening and relaxations of candidate slabs, 3 runs (at most 112 atoms): from 27 s (1 face) to 2.9 min (12 faces) on 16 vCPUs (AMD EPYC), summing to 4.1 min.", "r²SCAN relaxation in a fixed cell (30 atoms, 36 k-points, cell with vacuum, 5 steps): 24 s on 16 vCPUs (AMD EPYC).", "r²SCAN relaxation in a fixed cell (10 atoms, 81 k-points, cell with vacuum, 5 steps): 9 s on 4 vCPUs (Intel Xeon 6975P-C).", "r²SCAN single point (30 atoms, 78 k-points, cell with vacuum): 25 s on 16 vCPUs (AMD EPYC).", "r²SCAN single point, 3 runs: from 8 s (10 atoms, 169 k-points, cell with vacuum) to 45 s (5 atoms, 2,106 k-points) on 4 vCPUs (Intel Xeon 6975P-C), summing to 62 s.", "r²SCAN relaxation in a fixed cell, 2 runs (cell with vacuum): 30 s (40 atoms, 25 k-points, 5 steps) and 34 s (20 atoms, 54 k-points, 7 steps) on 16 vCPUs (AMD EPYC).", "r²SCAN single point, 3 runs: from 21 s (20 atoms, 117 k-points, cell with vacuum) to 35 s (40 atoms, 49 k-points, cell with vacuum) on 16 vCPUs (AMD EPYC), summing to 79 s.", "r²SCAN single point (5 atoms, 2,106 k-points): 48 s on 4 vCPUs (AMD EPYC).", "Together these used 2.1 vCPU-hours.", "These runs were for 4 cuts of its faces together."]}}